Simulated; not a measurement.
{"formula": "KAg3HfS4", "space_group": "P-43m", "property": "electric field gradients and quadrupole couplings", "method": {"name": "r²SCAN+rVV10", "program": "dft", "known_error": "In our tests on 74 crystals, 83 quadrupole couplings of various elements lay typically 10% from the measured ones, and within 25% four times in five, though small ones can be far off."}, "notes": ["The gradients are for atoms at rest. Vzz is the tensor's principal value of largest size. A coupling is the size of eQVzz/h, for the isotope's tabulated quadrupole moment Q (Stone, IAEA, INDC(NDS)-0833, 2021).", "Spin–orbit coupling is left out, which can move the gradients at and beside Hf. In our tests it moved some heavy elements' by next to nothing, and Bi's in Bi₂Se₃ by over half.", "The remaining notes are on the crystal's structure and ground state.", "r²SCAN+rVV10 puts Cu's and Ag's filled d levels too high, so such a compound's gap is typically 0.6 to 1.1 eV too narrow, and can close."], "structure": {"cell": {"a": 6.214}, "sites": [["K", "1a", 0, 0, 0], ["Ag", "3c", 0, 0.5, 0.5], ["Hf", "1b", 0.5, 0.5, 0.5], ["S", "4e", 0.278, 0.278, 0.278]], "relaxed_in": "r²SCAN+rVV10", "starting_structure": "a calculated one, made by putting other elements into a structure from the Materials Project or the Crystallography Open Database and relaxing it with the learned potential PET-OMat"}, "values": {"sites": {"K": {"Vzz_1e21_V_per_m2": 0.0}, "Ag": {"Vzz_1e21_V_per_m2": -3.89, "asymmetry": 0.0}, "Hf": {"Vzz_1e21_V_per_m2": 0.0}, "S": {"Vzz_1e21_V_per_m2": -5.76, "asymmetry": 0.0, "Vzz_axis": "along ⟨111⟩ (towards a neighbouring Hf)", "isotope": "33S", "quadrupole_coupling_size_MHz": 9.67, "highest_NQR_line_MHz": 4.83}}}, "ground_state": {"method": "r²SCAN+rVV10", "program": "dft", "energy_above_hull_meV_per_atom": 70, "magnetic_order": "none"}, "notes_on_the_results": {"notes": ["Among the atoms of S, Vzz lies along 4 different directions.", "By Löwdin's projections, S's p orbital along the axis of Vzz holds 1.63 electrons, and the two across it 1.62 each on average. These counts move charge from anions to cations, so they compare only between sites with like neighbours, and to about 0.03 electron. In our tests an imbalance of under 0.2 electron followed the gradient poorly."]}, "run_times": {"this_property": ["r²SCAN+rVV10 single point with electric field gradients (9 atoms, 256 k-points): 22 s on 4 vCPUs (Intel Xeon).", "r²SCAN+rVV10 single point (9 atoms, 256 k-points): 34 s on 4 vCPUs (Intel Xeon).", "Together these used 3.7 vCPU-minutes."]}}